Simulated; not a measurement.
{"formula": "MgZnO2", "space_group": "Pmc2_1", "property": "point defect", "of": {"defect": "Al on Mg's site"}, "method": {"name": "HSE06 supercell at one k-point, with the atoms relaxed from where r²SCAN left them after a search in PBEsol, and corrected for its size, with r²SCAN's changes of energy in a larger supercell of 160 atoms", "program": "VASP 6.6.1, with our DFT code for the band gap and the permittivities, and pydefect 0.10.1 for the correction", "known_error": "Twenty donors' levels were 0.13 eV from measured ones on average, but the eight deeper than 0.1 eV were 0.3 off and the worst 1.2; those tests had no larger supercell and no relaxation in the hybrid."}, "notes": ["Charges from +1 to −1 were calculated, in a supercell of 64 atoms whose images lie 10.0 Å apart. There, at one mean-value k-point, away from Γ, VASP relaxed ten defect structures with PBEsol, and then, with r²SCAN, the best at each charge that the defect held. A relaxation stops, often at its first step in the second functional, once it is predicted to gain under 4 meV more in the first or 8 meV in the second, and that gain is counted. One that runs out of steps may have up to 50 meV left. The size correction (after Kumagai and Oba) uses a static permittivity of 6.5 to 7.7 by axis.", "A DX centre isn't ruled out, since the search has missed that deep state of charge −1 in other such donors. Only the nearest neighbours are listed, so longer bonds may be left out.", "The remaining notes are on the crystal's structure and ground state.", "The gap in r²SCAN is typically 20 to 30% too narrow, by our tests."], "caution": "Some of these results are doubtful; see the notes after them.", "values": {"host_band_gap_eV": 3.86, "stable_charges": [1, 0], "transition_levels": [{"charges": "+1/0", "above_valence_band_eV": 3.77, "below_conduction_band_eV": 0.08, "kind": "shallow donor"}]}, "structure": {"cell": {"a": 3.265, "b": 5.614, "c": 5.153}, "sites": [["Mg", "2a", 0, 0.1706, 0], ["Zn", "2b", 0.5, 0.3329, 0.5002], ["O", "2a", 0, 0.1638, 0.6163], ["O", "2b", 0.5, 0.3324, 0.1146]], "relaxed_in": "r²SCAN", "starting_structure": "an ordered model of a disordered alloy, made by putting other elements into a structure from the Materials Project or the Crystallography Open Database and relaxing it with the learned potential PET-OMat"}, "ground_state": {"method": "r²SCAN", "program": "our DFT code", "energy_above_hull_meV_per_atom": 51, "magnetic_order": "none"}, "notes_on_the_results": {"notes": ["VASP then relaxed the perfect cell and two of the defect's structures in HSE06, on the same lattice. The perfect cell's atoms moved by up to 0.01 Å, which gained 0.00 eV, and the defect's structures were given the same moves beforehand. The valence-band top is the perfect cell's highest level, moved by r²SCAN's step from its k-point to the true top, and the gap of 3.9 eV is HSE06's by our DFT code.", "With r²SCAN, VASP also relaxed the states that are stable or nearly so in a larger supercell, of 160 atoms whose images lie 13.1 Å apart, and corrected them likewise. That changed their energies by −0.01 eV at +1. HSE06 wasn't run in that cell, and its energies at those charges are given the same changes.", "As the Fermi level rises through the gap, the defect's charge goes from +1 to 0. (+1/0) is shallow: no deeper state of its electron was found, and a hydrogen-like model with a calculated band mass of 0.3 free-electron masses binds it by roughly 0.084 eV. No negative state was found to be stable in the gap.", "Counting from the valence-band top, the study from r²SCAN's energies, in the same gap, has (+1/0) shallow, about 0.084 eV from the conduction-band bottom by a hydrogen-like model.", "At a charge of +1, it has 4 O at 1.79 Å, where Mg had 4 O at 1.97 Å.", "In HSE06 some of the charge is in a band at a charge of 0, so that state is left out.", "The defect's own relaxation in HSE06 gained 0.00 eV at +1.", "These further numbers aren't settled. A state at a charge of 0 isn't counted, since some of the charge is in a band. If it is counted, then by HSE06's own states, at +1 and 0, (+1/0) lies 0.31 eV inside the conduction band. The energy of so spread an electron depends on the cell. At its one k-point, the perfect crystal's lowest empty level lies 0.86 eV above the conduction-band bottom, and the electron gains up to 0.17 eV by exchange with itself.", "A shallow level's depth isn't the hybrid's own, since the model takes its mass and permittivity from the study in r²SCAN. HSE06 often makes so wide a gap too narrow, by a few tenths of an eV or, in the widest, by over 2 eV, so levels may lie further from one edge or both than is given, and one just inside the true gap may be missed.", "Another form of this crystal is 1 meV per atom lower, so this one may be unstable to a distortion that this supercell can't hold."]}, "run_times": {"this_property": ["Our DFT code, r²SCAN single point (8 atoms, 90 k-points): 12 s on 4 vCPUs (Intel Xeon).", "Our DFT code, HSE06 single point with band energies (8 atoms, 108 k-points, bands at 4 k-points): 38 s on 16 vCPUs (AMD EPYC).", "Our DFT code, r²SCAN single point with band energies (8 atoms, 250 k-points, bands at 4 k-points): 14 s on 4 vCPUs (Intel Xeon).", "Our DFT code, r²SCAN DFPT Γ-point phonons, permittivity and Born charges with their ground state (8 atoms, 160 k-points, further k-points of its own for the field's response): 16 s on 16 vCPUs (AMD EPYC).", "pydefect, finite-size charge corrections, 11 runs: 2 to 3 s each on 4 vCPUs (AMD EPYC), summing to 31 s.", "Its runs, timed or not, include those on the perfect crystal, and the semilocal search for the defect's structures."]}}